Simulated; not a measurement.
{"formula": "Ba2EuSbO6", "space_group": "Fm-3m", "property": "Mössbauer parameters", "of": {"nucleus": "151Eu"}, "method": {"name": "r²SCAN", "program": "dft", "known_error": "In our tests its isomer shifts missed 26 measured ones by 1.3 mm/s on average, of a range of 14."}, "notes": ["The parameters are for atoms at rest. Velocities are for the γ ray of 21.54 keV. The coupling is eQVzz, for the ground level's tabulated quadrupole moment Q of +903 mb (Stone, IAEA, INDC(NDS)-0833, 2021).", "The isomer shift is against EuF₃, from the density at the nucleus by a straight line that is fitted to the measured shifts of 26 sites. It spreads the shifts of Eu(II) about half as widely again as they are measured. For Eu(III) it has held only in oxides and a fluoride. Beside Cl and Br, r²SCAN left that ion partly divalent, and its shift 4 mm/s too low. We haven't compared this nucleus's calculated couplings with measured ones.", "Spin–orbit coupling is left out, which can move the gradients at and beside Eu and Sb. In our tests it moved some heavy elements' by next to nothing, and Bi's in Bi₂Se₃ by over half.", "The gradients are those of the magnetic state, whose order, uneven filling of the orbitals or slight distortion can give a site a gradient or an asymmetry that the structure's symmetry forbids.", "The remaining notes are on the crystal's structure and ground state.", "r²SCAN puts Eu's filled 4f levels too high, which narrows the gap of a compound of divalent Eu or closes it, and its volume can be 5% too small. It also binds trivalent Eu too weakly, by about 0.6 eV for each Eu atom beyond its usual error, in our test against measurement.", "Beside the open 4f shell of trivalent Ce, Eu or Yb, the gap in r²SCAN usually opens at the 4f levels, and was 4 to 8 times too narrow in our tests on five oxides.", "r²SCAN can choose the wrong magnetic order, or give one to a crystal that really has none."], "caution": "The crystal's structure or ground state is in some doubt; see the notes after the results.", "structure": {"cell": {"a": 8.514}, "sites": [["Ba", "8c", 0.25, 0.25, 0.25], ["Eu", "4a", 0, 0, 0], ["Sb", "4b", 0.5, 0.5, 0.5], ["O", "24e", 0.2663, 0, 0]], "relaxed_in": "r²SCAN", "starting_structure": "a measured one from the Crystallography Open Database"}, "values": {"sites": {"Eu": {"isomer_shift_mm_per_s": 2.6, "quadrupole_coupling_mm_per_s": null}}}, "ground_state": {"method": "r²SCAN", "program": "dft", "energy_above_hull_meV_per_atom": 0, "magnetic_order": "ferromagnetic", "kind_of_order_is_decided_in_this_method": false}, "notes_on_the_results": {"notes": ["At Eu the calculation gives a quadrupole coupling eQVzz of −0.61 mm/s, from Vzz = −0.48 along ⟨111⟩ and η = 0, with Vzz in 10²¹ V/m².", "No quadrupole coupling is given as a value, since the f shell isn't half full, and this calculation can't be relied on for which of its orbitals are filled.", "No hyperfine field is given, since in our tests at Eu and Gd its contact part was 3 to 8 times the whole measured field.", "The structure's symmetry would allow no gradient at Eu, but the calculated crystal lies slightly off that symmetry, by too little to be shown.", "The remaining notes are on the crystal's structure and ground state.", "Its Eu has a moment of about 6 μB, which marks it as trivalent, or nearly so. The real trivalent ion has no moment in its ground state, since its orbital moment, which is left out here, cancels its spin. r²SCAN also puts its one empty majority-spin 4f level at or just above the Fermi level, which closes any real gap or makes it far too narrow.", "The magnetic order is undecided, since the lowest states are too close to rank with confidence.", "The gap depends on the order: in r²SCAN and on the same k-points, another state, with opposed spins and no net moment, has a gap that is 0.15 eV wider.", "A distortion to a lower symmetry strains the crystal by up to 0.3%, which is averaged out in the structure that is given."]}, "run_times": {"this_property": ["r²SCAN single point with electric field gradients (10 atoms, 6×6×6 k-mesh, spin-polarised): 28 s on 4 vCPUs (AMD EPYC)."]}}